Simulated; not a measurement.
{"formula": "HgTcF5", "space_group": "C2/c", "property": "magnetic ground state among collinear orders", "method": {"name": "r²SCAN", "program": "dft", "known_error": "On oxides and halides that come out as metals without a U in our tests, it told rightly whether a magnet has a net moment or is an antiferromagnet in 25 of 44, and gave moments to 32 of 38 that have no magnetic order. Its competing phases and elements may have used any of our builds. Put on one zero, their energies agreed within 0.13 meV per atom in nine of ten, but about one magnetic run in fifty ended in another state."}, "notes": ["The moments are spins alone, and a site's is that within a sphere whose radius is about 0.4 of its atom's shortest bond. That holds only a third to three quarters of a 4d or 5d ion's spin.", "A label such as F2 counts that element's sites, in the structure's order.", "The values with spin–orbit coupling rest on a further run, with no atom moved and the spins started along c. All the others leave it out.", "Without a U, r²SCAN can turn an insulating oxide or halide with moments into a metal.", "r²SCAN can give a metal moments that are too large, or that the real one lacks, and can choose the wrong order."], "caution": "Some of these results are doubtful; see the notes after them.", "values": {"magnetic_order": "antiferromagnetic", "kind_of_order_is_decided_in_this_method": true, "net_moment_μB_per_formula_unit": 0.0, "site_moments_μB": {"Tc": [1.63, -1.63], "F2": [0.1, -0.1], "F3": [0.07, -0.07]}, "with_spin_orbit": {"sizes_of_spin_moments_μB": {"Tc": 1.62}}, "without_it_on_the_same_k_points": {"sizes_of_spin_moments_μB": {"Tc": 1.63}}, "list_of_orders": [{"order": "the ground state's order (spins opposed in all of the Tc–Tc pairs at 3.62 Å and none at 5.46 Å)", "energy_meV_per_magnetic_atom": -2.4}, {"order": "parallel spins", "energy_meV_per_magnetic_atom": 0}, {"order": "spins opposed in half of the Tc–Tc pairs at 3.62 Å and half at 5.46 Å", "energy_meV_per_magnetic_atom": 2.6}, {"order": "spins opposed in all of the Tc–Tc pairs at 3.62 Å and all at 5.46 Å", "energy_meV_per_magnetic_atom": 5.3}]}, "structure": {"cell": {"a": 7.472, "b": 7.955, "c": 7.26, "beta": 95.73}, "sites": [["Hg", "4e", 0, 0.4851, 0.25], ["Tc", "4a", 0, 0, 0], ["F", "4e", 0, 0.8975, 0.25], ["F", "8f", 0.0946, 0.208, 0.0986], ["F", "8f", 0.2449, 0.0708, 0.4852]], "relaxed_in": "r²SCAN", "starting_structure": "a calculated one from the Alexandria database"}, "ground_state": {"method": "r²SCAN", "program": "dft", "energy_above_hull_meV_per_atom": 98}, "notes_on_the_results": {"notes": ["By their coarse meshes of k-points, the list's energies can be several meV off.", "The crystal's relaxation moved far from the starting structure.", "Spins are opposed in all of the Tc–Tc pairs at 3.63 Å. The spins form alternating (001) layers, 3.6 Å apart.", "This is the lowest state found from 14 collinear starts. The list's distances and energies, per Tc, are from rougher runs with fewer k-points, on the structure relaxed from parallel spins. With the two compared states relaxed and with the full k-points, this state lies 5.7 meV per Tc below parallel spins. The list leaves out further states, from +6.1 up."]}}